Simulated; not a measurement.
{"formula": "Li2AgCuBr4", "space_group": "Pmn2_1", "property": "orbital make-up of the electronic states", "method": {"name": "r²SCAN+rVV10, with Löwdin's projections of the states", "program": "our DFT code", "known_error": "In our tests on 61 crystals, our DFT code and VASP agreed within 0.05 eV on a centre and 1 point on a share nine times in ten, but another choice of orbitals often changes a share by 10 to 60% of itself, and typically moves a centre by 0.1 eV, or by 0.3 for an early metal's d and 0.7 for a metal's p."}, "notes": ["Our DFT code projects the states on free atoms' orbitals, made orthogonal by Löwdin's method, and our own script averages over energy, so counts and shares are approximate.", "A shell's centre is the mean energy of the middle 80% of its filled states, over all its element's atoms, and its marks are the means around their 10% and 90% points. Its count includes its share of the bonds, so a formally empty shell has one too.", "Energies are from the valence-band top, and states are counted down to −12 eV, or −17 for Br 4p. A shell may have gaps between its marks, so its centre is a mean and needn't be a level. Weight in a distant band can pull a mark far out, and the centre too.", "The shares of the highest filled and the lowest empty state are means over any states that are degenerate with them. Those within 0.3 eV can differ, since a flatter band nearby can outweigh that state.", "These states are calculated without spin–orbit coupling, which would split Br 4p.", "The remaining notes are on the crystal's structure and ground state.", "r²SCAN binds monovalent Cu in halides too weakly against divalent Cu and the metal, by 0.3 to 0.5 eV for each Cu atom in our tests against measurement. So it makes the real CuCl, CuBr and CuI unstable, and halides with less Cu too stable.", "r²SCAN+rVV10 puts Cu's and Ag's filled d levels too high, so such a compound's gap is typically 1 to 2 eV too narrow, and can close."], "caution": "Some of these results are doubtful; see the notes after them.", "structure": {"cell": {"a": 8.37, "b": 7.067, "c": 6.75}, "sites": [["Li", "4b", 0.2483, 0.1713, 0], ["Ag", "2a", 0, 0.3295, 0.4945], ["Cu", "2a", 0, 0.679, 0.994], ["Br", "2a", 0, 0.3467, 0.0968], ["Br", "2a", 0, 0.6877, 0.6341], ["Br", "4b", 0.2339, 0.8393, 0.1293]], "relaxed_in": "r²SCAN+rVV10", "starting_structure": "a calculated one from the Alexandria database"}, "values": {"filled_shells": {"Ag 4d": {"electrons_per_atom": 9.9, "centre_eV": -3.05, "lower_mark_eV": -4.4, "upper_mark_eV": -1.9}, "Cu 3d": {"electrons_per_atom": 9.9, "centre_eV": -0.48, "lower_mark_eV": -2.5, "upper_mark_eV": -0.1}, "Br 4p": {"electrons_per_atom": 5.6, "centre_eV": -3.61, "lower_mark_eV": -4.7, "upper_mark_eV": -1.6}}, "shares_within_0.3_eV_of_the_valence_band_top_percent": {"Cu 3d": 80, "Br 4p": 17, "Ag 4d": 1, "the rest": 2}, "shares_within_0.3_eV_of_the_conduction_band_bottom_percent": {"Br 4p": 7, "Cu 3d": 1, "the rest": 92}, "shares_of_the_highest_filled_state_percent": {"Cu 3d": 71, "Br 4p": 25, "Ag 4d": 3, "the rest": 1}, "shares_of_the_lowest_empty_state_percent": {"Br 4p": 4, "the rest": 96}}, "ground_state": {"method": "r²SCAN+rVV10", "program": "our DFT code", "energy_above_hull_meV_per_atom": 43, "magnetic_order": "none"}, "notes_on_the_results": {"notes": ["The rest of the states lies in shells that aren't named, such as most elements' outer s, or in no orbital, as between the atoms. At the conduction-band bottom it is so large that the named shells are a poor description. Most metals' empty p shells aren't projected on, so their neighbours' counts and shares take in part of that weight."]}, "run_times": {"this_property": ["Our DFT code, r²SCAN+rVV10 single point with density of states (16 atoms, 48 k-points, 448-point k-mesh for the density of states): 34 s on 16 vCPUs (AMD EPYC)."]}}